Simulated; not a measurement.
{"formula": "LaMnCrO6", "space_group": "P-31c", "property": "magnetic ground state among collinear orders", "method": {"name": "r²SCAN+U (U = 1.7 eV on Mn and 1 eV on Cr)", "program": "dft", "known_error": "On oxides and halides with a U in our tests, it told rightly whether a magnet has a net moment or is an antiferromagnet in 158 of 184, missed measured ordered moments by 0.3 μB on average, and gave an order to 10 of 11 that really have none. Its competing phases and elements may have used one too. Put on one zero, their energies agreed within 0.13 meV per atom in nine of ten, but about one magnetic run in fifty ended in another state."}, "notes": ["The moments are spins alone, and a site's is that within a sphere whose radius is about 0.4 of its atom's shortest bond.", "In our tests on oxides, the gap in r²SCAN with a U missed measured ones by 0.5 eV on average, and was about as often too wide as too narrow."], "caution": "Some of these results are doubtful; see the notes after them.", "values": {"magnetic_order": "ferromagnetic", "kind_of_order_is_decided_in_this_method": true, "net_moment_μB_per_formula_unit": 4.0, "magnetisation_T": 0.42, "site_moments_μB": {"Mn": 2.56, "Cr": 1.16, "O": -0.06}, "list_of_orders": [{"order": "parallel spins", "energy_meV_per_magnetic_atom": 0}, {"order": "spins opposed in none of the Cr–Mn pairs at 2.86 Å, half at 5.15 Å and none at 5.73 Å", "energy_meV_per_magnetic_atom": 1.1}, {"order": "spins opposed in none of the Cr–Mn pairs at 2.86 Å, all at 5.15 Å and none at 5.73 Å", "energy_meV_per_magnetic_atom": 2.2}, {"order": "spins opposed in 1/3 of the Cr–Mn pairs at 2.86 Å, all at 5.15 Å and all at 5.73 Å", "energy_meV_per_magnetic_atom": 26}, {"order": "spins opposed in all of the Cr–Mn pairs at 2.86 Å, half at 5.15 Å and all at 5.73 Å (0.9 μB on Cr)", "energy_meV_per_magnetic_atom": 67}]}, "structure": {"cell": {"a": 4.962, "c": 10.302}, "sites": [["La", "2b", 0, 0, 0], ["Mn", "2c", "1/3", "2/3", 0.25], ["Cr", "2d", "2/3", "1/3", 0.25], ["O", "12i", 0.0031, 0.3865, 0.6477]], "relaxed_in": "r²SCAN+U (U = 1.7 eV on Mn and 1 eV on Cr)", "starting_structure": "a calculated one from the Open Quantum Materials Database"}, "ground_state": {"method": "r²SCAN+U", "program": "dft", "energy_above_hull_meV_per_atom": 67}, "notes_on_the_results": {"notes": ["By their coarse meshes of k-points, the list's energies can be several meV off.", "This is the lowest state found from 16 collinear starts. The list's distances and energies, per Mn or Cr atom, are from rougher runs with fewer k-points, on the structure relaxed from parallel spins. With the full k-points, and relaxed only where that promised a gain, the best other state lies 1.1 meV per Mn or Cr atom higher. The list leaves out further states, from +26 up.", "The electrons with a U may settle in several states, and this is the lowest that a search found in this cell."]}}